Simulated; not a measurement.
{"formula": "Ti4GeN2", "space_group": "Cmcm", "property": "pair of antisites", "of": {"defect": "Ge and Ti on each other's sites", "charge": 0}, "method": {"name": "r²SCAN supercell, relaxed in a fixed cell", "program": "dft", "known_error": "It wasn't checked against measurement; in our tests larger cells changed it by up to 0.52 eV, and may change it by more where the two atoms aren't neighbours or leave their sites."}, "notes": ["Two nearby atoms of unlike elements, from among Ge and Ti, were exchanged in a supercell of 70 atoms that repeats every 9.5 Å, and all atoms were relaxed in the fixed cell.", "An element's sites are numbered in the order in which the structure lists them."], "structure": {"cell": {"a": 3.183, "b": 10.197, "c": 10.617}, "sites": [["Ti", "4a", 0, 0, 0], ["Ti", "4c", 0, 0.4168, 0.25], ["Ti", "8f", 0, 0.2594, 0.6042], ["Ge", "4c", 0, 0.109, 0.25], ["N", "8f", 0, 0.3658, 0.0612]], "relaxed_in": "r²SCAN", "starting_structure": "a calculated one from the Alexandria database"}, "values": {"energy_to_exchange_two_nearby_atoms_eV": 5.53}, "ground_state": {"method": "r²SCAN", "program": "dft", "energy_above_hull_meV_per_atom": 46, "magnetic_order": "none"}, "notes_on_the_results": {"notes": ["The cheapest pair is Ge–Ti2 (2.52 Å), whose exchange takes 5.53 eV.", "The mean distance to the atoms that were nearest to each site goes from 2.57 to 2.69 Å with Ti on Ge's site (1 Ge and 5 Ti, which end at 2.49 to 2.89 Å) and from 2.07 to 2.18 Å with Ge on Ti2's site (2 N). The only distance that shortens by 0.4 Å or more, to under 3.6 Å, is Ge–Ti, from 3.18 to 2.73 Å.", "A learned potential (PET-OMat) gave DFT its first guess, and found no other low minimum by pushing the atoms around this pair, leaving aside any in which it goes back. Further pairs were relaxed only with that potential, which puts Ge–Ti3 (2.59 Å) and Ge–Ti1 (2.88 Å) higher, though it can misrank them."]}, "run_times": {"this_property": ["The learned potential PET-OMat, relaxations of a supercell with an antisite pair (70 atoms, 3 defect positions): 48 s on 16 vCPUs (AMD EPYC).", "r²SCAN relaxation in a fixed cell (70 atoms, 3×3×3 k-mesh, 6 steps): 6 s on one H100 GPU.", "r²SCAN relaxation in a fixed cell (70 atoms, 3×3×3 k-mesh, 4 steps): 68 s on 16 vCPUs (Intel Xeon Platinum 8488C).", "r²SCAN single point, 2 runs (70 atoms, 3×3×3 k-mesh, spin-polarised): 89 s to 3.4 min each on 16 vCPUs (AMD EPYC).", "r²SCAN single point (70 atoms, 180 k-points): 8 s on one H100 GPU.", "r²SCAN single point (14 atoms, 900 k-points): 11 s on 16 vCPUs (AMD EPYC).", "r²SCAN single point (14 atoms, 135 k-points): 9 s on 4 vCPUs (Intel Xeon 6975P-C).", "Together these used 1.9 vCPU-hours and 14 s of an H100.", "Its runs, timed or not, include those on the perfect crystal."]}}